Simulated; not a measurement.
{"formula": "Fe5O8", "space_group": "C2/m", "property": "electronic permittivity and Born charges", "method": {"name": "HSE06 perturbation theory, with the ions held, on the structure from r²SCAN+U (U = 2.5 eV on Fe), in its magnetic order", "program": "dft", "known_error": "In our tests of HSE06 on 15 magnetic insulators, beside four in which it gave no value or didn't finish, the electronic permittivity was typically 6% from the measured one, and no crystal's mean error was much over 10%, except in two compounds of Eu, whose values were 20 and 51% too high."}, "notes": ["The indices and the reflectance, at normal incidence, hold well below the gap and above the vibrations, and the polarisability is by Clausius and Mossotti's relation. A single permittivity is a mean over directions, and the single index and the reflectance follow from the mean electronic permittivity. The principal indices are listed lowest first, and the birefringence is their spread.", "Tensors have x along a and y in the plane of a and b, and a Born tensor is that of the atom at its site's listed position, with a row for each direction of the field. An element's sites are numbered in the structure's order.", "The structure's stability wasn't tested in HSE06.", "The remaining notes are on the crystal's structure and ground state.", "In our tests on oxides, the gap in r²SCAN with a U missed measured ones by 0.5 eV on average, and was about as often too wide as too narrow.", "r²SCAN+U can choose the wrong magnetic order, or give one to a crystal that really has none."], "caution": "Some of these results are doubtful; see the notes after them.", "values": {"electronic_permittivity": 5.97, "refractive_index": 2.44, "principal_refractive_indices": [2.336, 2.397, 2.588], "birefringence": 0.253, "reflectance_below_the_gap": 0.176, "electronic_polarisability_Å3_per_formula_unit": 20.9, "electronic_permittivity_tensor": [[5.55, 0, -0.33], [0, 5.74, 0], [-0.33, 0, 6.6]], "born_charges_e": [{"site": "Fe1", "mean": 3.92, "tensor": [[3.7, 0, -1.18], [0, 3.51, 0], [0.33, 0, 4.56]]}, {"site": "Fe2", "mean": 3.9, "tensor": [[2.53, 0, 0.27], [0, 4.27, 0], [-0.85, 0, 4.91]]}, {"site": "Fe3", "mean": 3.59, "tensor": [[3.98, 0, -0.25], [0, 3.9, 0], [-0.2, 0, 2.9]]}, {"site": "O1", "mean": -2.29, "tensor": [[-1.27, 0, 0.03], [0, -1.93, 0], [0.21, 0, -3.66]]}, {"site": "O2", "mean": -2.37, "tensor": [[-2.28, 0, 1.18], [0, -2.41, 0], [1.26, 0, -2.44]]}, {"site": "O3", "mean": -2.4, "tensor": [[-2.41, -0.2, -0.32], [-0.35, -2.79, -0.02], [-0.29, -0.19, -1.99]]}]}, "structure": {"cell": {"a": 9.654, "b": 5.815, "c": 5.033, "beta": 96.66}, "sites": [["Fe", "2a", 0, 0, 0], ["Fe", "4h", 0, 0.2582, 0.5], ["Fe", "4i", 0.2924, 0, 0.9339], ["O", "4i", 0.0996, 0, 0.3271], ["O", "4i", 0.3918, 0, 0.6438], ["O", "8j", 0.1285, 0.2293, 0.8576]], "relaxed_in": "r²SCAN+U (U = 2.5 eV on Fe)", "starting_structure": "a guess, made by putting other elements into another crystal's structure, and relaxing or resizing it with learned potentials"}, "ground_state": {"method": "r²SCAN+U", "program": "dft", "energy_above_hull_meV_per_atom": 83, "magnetic_order": "ferrimagnetic"}, "notes_on_the_results": {"notes": ["Where the gap without exact exchange is narrow or closed, as it is here, HSE06's electronic permittivity can be far off.", "The remaining notes are on the crystal's structure and ground state.", "The crystal's relaxation moved far from the starting structure.", "Another structure of this formula, one from the Materials Project in space group P4_332, lies 8 meV per atom below the crystal."]}, "run_times": {"this_property": ["HSE06 single point (13 atoms, 64 k-points, spin-polarised): 2.8 min on 16 vCPUs (AMD EPYC).", "HSE06 DFPT permittivity and Born charges with their ground state (13 atoms, 64 k-points, spin-polarised): 26 min on 32 vCPUs (AMD EPYC).", "Together these used 15 vCPU-hours."]}}